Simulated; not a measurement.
{"property": "migration barrier, by several methods", "host": "ZnS", "host_structure": "zinc-blende", "defect": "interstitial La", "charge": 3, "unpaired_electrons": 0, "definition": "The highest point of the lowest path that was found on which the guest can travel without end in at least one direction, counted from the defect's lowest form (a form is a relaxed local minimum), at a fixed charge and spin. As for diffusion in equilibrium, the path needn't pass through that form, though a guest that starts there has to get out of it first. The guest may take a host atom's site while that atom stays beside it (within 3.3 Å for the lowest form, unless the path has a lower one, and about 4.7 Å on the way, or 0.3 Å more in the larger cell). It leaves out the energy to form the defect, and any trapping at others. That path is r²SCAN's, for travel in all three dimensions. Only this charge was tried. It needn't be the stable one at a given Fermi level.", "in_every_method": "The structures are r²SCAN's, in fixed supercells on the host's r²SCAN lattice, and the other methods' values are at those. A method shares the doubts of those that it builds on. There is no zero-point, thermal or spin–orbit term, and the two functionals have no added dispersion term. The values are for supercells with no spin polarisation, and a state with opposite moments on two parts of the defect can be lower. A charged cell has a uniform background, and no correction, which would nearly cancel in a barrier.", "check_against_measurements": "Only the two functionals were set against measurements of anything like this defect. The search can miss a lower form or path, which no later method would mend, and a measured barrier can include trapping or be along a harder direction.", "methods": [{"method": "r²SCAN", "program": "dft", "how": "Plane-wave PAW DFT, on the host's r²SCAN lattice, with the supercell fixed and all atoms free. Forms were relaxed from many starts and joined by climbing-image elastic bands, in r²SCAN at 420 eV, in 64 sites with 2×2×2 k-points. The search then went on from its low forms and hops in 216 sites with one mean-value k-point. In all it took 89 relaxations and 59 bands in r²SCAN. r²SCAN's barrier is from single points on the deciding structures, at 520 eV with 2×2×2 k-points. Those runs were made earlier, and aren't among the times below.", "known_error": "It missed 10 loosely measured barriers of interstitials, most in nitrides, by 0.43 eV on average (at worst 1.15 too low).", "barrier_eV": 0.9}, {"method": "HSE06", "program": "dft", "how": "r²SCAN's value, plus the change from r²SCAN to HSE06 in self-consistent single points, in 64 sites at 520 eV with 2×2×2 k-points.", "known_error": "With its own structures it did about as well as r²SCAN on those.", "barrier_eV": 0.91}, {"method": "RPA+ on r²SCAN's orbitals", "program": "dft", "how": "r²SCAN's value, plus the change from r²SCAN to exact exchange with random-phase correlation and a local short-range correction, evaluated once on r²SCAN's orbitals. That is for the whole cell of 64 sites at 500 eV, without the cores' correlation, at the one k-point (½, ½, 0).", "known_error": "It wasn't checked on this sort of defect, and was no nearer than r²SCAN to other guests' measured barriers. Another k-point moved its change by up to 0.24 eV in a test with a small gap, and by 0.03 or less in four others.", "barrier_eV": 0.96, "each_run_with_its_scf": ["15.8 minutes on 32 vCPUs, with 21 GiB", "17.6 minutes on 32 vCPUs, with 21 GiB"]}, {"method": "RPA+ on HSE06's orbitals", "program": "dft", "how": "HSE06's value, plus the change from HSE06 to exact exchange with random-phase correlation and a local short-range correction, evaluated once on HSE06's orbitals. That is for the whole cell of 64 sites at 500 eV, without the cores' correlation, at the one k-point (½, ½, 0).", "known_error": "It wasn't checked on this sort of defect, and was no nearer than r²SCAN to other guests' measured barriers. Other k-points moved its change by up to 0.05 eV in five hops in Si and Ge.", "barrier_eV": 0.96, "each_run_with_its_scf": ["14.2 minutes on 32 vCPUs, with 26 GiB", "21.7 minutes on 32 vCPUs, with 26 GiB"]}, {"method": "CCSD(T) embedded in RPA+", "program": "dft", "how": "The value in RPA+ on HSE06's orbitals, plus the change when coupled cluster with singles, doubles and perturbative triples replaces it for a region around the defect, in the same cell and at the same k-point. It keeps about 8 to 11 virtual natural orbitals for each occupied one, with an MP2 correction for more. The rest of the crystal stays in RPA+.", "known_error": "It wasn't checked on this sort of defect, and was no nearer than r²SCAN to other guests' measured barriers. A larger region or more virtual orbitals moved it by up to 0.03 eV in five simple closed-shell hops.", "why_null": "It wasn't run, since a region of whole shells, with all the nearest neighbours of the atoms that change, would have over about 48 occupied orbitals, the limit that was set for these machines' memory.", "barrier_eV": null}], "structures": {"about": "r²SCAN's places in the smaller cell, in Å, of the atoms near the change, at the minimum and then at the saddle, where like atoms are paired by nearness. The saddle needn't lie beside the minimum, so the arrows needn't show a single hop, and an atom's periodic image may be nearer to the guest than the place that is shown.", "unit_cell_ang": [[5.389, 0.0, 0.0], [0.0, 5.389, 0.0], [0.0, 0.0, 5.389]], "supercell_ang": [[0.0, -10.778, 0.0], [-10.778, 0.0, 0.0], [0.0, 0.0, -10.778]], "atoms": ["La 0.00 0.00 0.00 → -0.38 0.68 0.25", "Zn 3.31 -0.53 -0.53 → 1.66 -1.50 0.13", "S 1.84 -1.79 -1.79 → 2.02 -2.00 -2.01", "S 2.37 0.97 0.97 → 2.26 0.65 0.87", "S 4.71 -1.96 0.72 → 4.69 -2.01 0.71", "S 4.71 0.72 -1.96 → 4.74 0.72 -1.99", "S -0.95 -2.28 0.99 → -0.64 -2.06 0.83", "S -0.95 0.99 -2.28 → -1.00 0.97 -2.30", "Zn 3.25 -3.40 -0.62 → 3.42 -3.41 -0.71", "S -0.68 3.34 0.68 → -0.76 3.46 0.73", "Zn 3.25 -0.62 -3.40 → 3.36 -0.58 -3.31", "Zn 3.50 2.34 -0.68 → 3.43 2.06 -0.66", "Zn 3.50 -0.68 2.34 → 3.55 -0.72 2.28", "Zn 6.21 -0.63 -0.63 → 6.02 -0.68 -0.66", "Zn -2.21 2.25 -0.75 → -2.59 2.14 -1.03", "S -3.28 0.71 0.71 → -3.36 0.71 0.69", "Zn 0.67 -3.43 2.17 → 0.71 -3.45 2.23", "Zn -2.21 -0.75 2.25 → -2.19 -0.74 2.27", "Zn 0.61 2.32 2.32 → 0.42 2.58 2.53", "S -0.68 0.68 3.34 → -0.71 0.74 3.39", "S 1.97 -4.70 0.75 → 2.01 -4.65 0.71"]}, "run_times": ["r²SCAN single point, in the DFT code, 2 runs (65 atoms): 24 to 27 s each on 16 vCPUs (AMD EPYC).", "HSE06 single point, in the DFT code, 2 runs (65 atoms): 90 to 120 s each on 16 vCPUs (AMD EPYC).", "RPA+ single point on r²SCAN's orbitals, in the DFT code, 2 runs (65 atoms): 952 to 1,059 s each on 32 vCPUs (AMD EPYC).", "RPA+ single point on HSE06's orbitals, in the DFT code, 2 runs (65 atoms): 856 to 1,303 s each on 32 vCPUs (AMD EPYC)."]}